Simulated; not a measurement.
{"formula": "EuTe", "space_group": "Fm-3m", "property": "the elastic constants, and the bulk, shear and Young's moduli", "method": {"name": "small strains, starting from the crystal as relaxed in r²SCAN+D4", "program": "our DFT code", "run_in": "r²SCAN+D4", "as_run": ["Our DFT code strained the relaxed crystal, in r²SCAN+D4."], "in_general": "The cell is strained slightly along each independent direction, its atoms are relaxed, and the elastic constants are read from the stresses, in the ground state's own method and magnetic order. The moduli are Hill's means for a dense polycrystal at 0 K. They say how a perfect crystal gives at first, and nothing of when it yields or breaks. Our DFT code, VASP or ABINIT gives the forces and stresses, and our own scripts fit the constants to them. Outside our DFT code they also relax the atoms, and they correct VASP's stress for its cutoff.", "caveats": ["The ground state's runs didn't search the filling of the open d or f shell, so a state of lower energy, perhaps with a gap, may have been missed."]}, "notes": ["Our DFT code strained the relaxed crystal, in r²SCAN+D4."], "values": {"bulk_modulus_in_GPa": 36, "shear_modulus_in_GPa": 26, "Young's_modulus_in_GPa": 63}, "structure": {"cell": {"a": 6.532}, "sites": [["Eu", "4a", 0, 0, 0], ["Te", "4b", 0.5, 0.5, 0.5]], "relaxed_in": "r²SCAN+D4", "starting_structure": "a measured one from the Crystallography Open Database"}, "notes_on_the_results": {"notes": ["Elastic constants in GPa (atoms relaxed under strains of about 2%): C₁₁ = 98.3, C₁₂ = 5.4, C₄₄ = 17.3.", "A polycrystal, by Hill's mean: bulk modulus 36.3 GPa, shear modulus 26.0 GPa, Young's modulus 63.0 GPa, Poisson's ratio 0.21.", "A scan of these strained cells with the program dftd4 found no sharp step in D4."]}, "run_times": {"this_calculation": ["Our DFT code, r²SCAN+D4 relaxation in a fixed cell for the elastic constants, 3 runs (2 atoms, 18×18×18 k-mesh, spin-polarised, 1 step): 16 s to 2.9 min each on 16 vCPUs (Intel Xeon), summing to 4.7 min.", "dftd4, D4 dispersion coefficients under strain (2 atoms): 1 s on 4 vCPUs (AMD EPYC).", "Together these used 76 vCPU-minutes."]}}